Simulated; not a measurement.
{"formula": "CaMn2C2", "space_group": "I4/mmm", "property": "Bader charges", "method": {"name": "r²SCAN, with Bader's analysis of the density", "program": "our DFT code", "known_error": "In our tests on over 100 crystals, our DFT code's and VASP's mean charges of an element differed by 0.01 e in the median, and by about 0.3 e at most, in perchlorates, where our DFT code's match a calculation with all the electrons."}, "notes": ["A Bader charge is not an oxidation state: in a salt it's usually smaller, and in an alloy it also counts how the atoms share the space.", "Our own script averages the atoms' charges, and gives any maximum of the density on a bond between two like atoms of a non-metal or metalloid to those atoms.", "Electrons between the atoms, as in an electride, count as an atom's unless the density has a maximum there.", "The remaining notes are on the crystal's structure and ground state.", "r²SCAN can give a metal moments that are too large, or that the real one lacks, and can choose the wrong order."], "caution": "The crystal's structure or ground state is in some doubt; see the notes after the results.", "values": {"mean_charges_e": {"Ca": 1.44, "Mn": 0.81, "C": -1.53}, "mean_basin_volumes_Å3": {"Ca": 13.2, "Mn": 9.8, "C": 14.7}}, "structure": {"cell": {"a": 3.437, "c": 10.532}, "sites": [["Ca", "2a", 0, 0, 0], ["Mn", "4d", 0, 0.5, 0.25], ["C", "4e", 0, 0, 0.3434]], "relaxed_in": "r²SCAN", "starting_structure": "a calculated one from the Open Quantum Materials Database"}, "ground_state": {"method": "r²SCAN", "program": "our DFT code", "energy_above_hull_meV_per_atom": 90, "magnetic_order": "antiferromagnetic"}, "notes_on_the_results": {"notes": ["The remaining notes are on the crystal's structure and ground state.", "Another structure of this formula, one from Alexandria in space group Fddd, lies 19 meV per atom below the crystal."]}, "run_times": {"this_property": ["Our DFT code, r²SCAN single point with Bader charges (10 atoms, 784 k-points, spin-polarised): 32 s on 16 vCPUs (Intel Xeon)."]}}